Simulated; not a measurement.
{"series": "Loss of an alkene from NiPr2 in Al(NiPr2)Z2, in the gas", "what_changes": "the ligand Z, which stays", "about": "These values are gathered from the members' own records, and the series may have further members that aren't given here. A pair of members is compared in the methods that have both. The methods disagree on it if two put it in opposite orders, each by more than any stated margin, and it's otherwise too close to tell if one is within that margin. Signs are counted likewise. A percentage is null where the mean size is within the margin. Agreement between methods doesn't show that they're right.", "quantities": [{"quantity": "the reaction's enthalpy at 298 K, in kJ/mol", "methods_and_checks": ["Single points, in Gaussian bases, on PBE0-D3(BJ) structures, with shared vibrational and spin–orbit terms. CCSD(T) is in a triple-zeta basis, with MP2's correction to quadruple zeta. A member may never have been made. The check that follows covers only the members that are marked as within it. On 16 measured enthalpies of reductive elimination (of H2, CH4, SiH4 or a halogen, mostly from groups 13 and 14), ωB97M-V is off by a mean of 11 kJ/mol (3.7%), and passes the marks that were set beforehand."], "members": [{"member": "AlH2(NiPr2) (Z = H)", "ωB97M-V": 59.8, "PBE0-D3(BJ)": 68.5, "r²SCAN-D4": 59.7, "ωB97M(2)": 61.7, "CCSD(T)": 58.2}, {"member": "AlMe2(NiPr2) (Z = Me)", "ωB97M-V": 58.5, "PBE0-D3(BJ)": 66.4, "r²SCAN-D4": 57.4, "ωB97M(2)": 59.9, "CCSD(T)": 56.7}, {"member": "AlCl2(NiPr2) (Z = Cl)", "ωB97M-V": 61.3, "PBE0-D3(BJ)": 69.9, "r²SCAN-D4": 60.0, "ωB97M(2)": 63.2, "CCSD(T)": 59.1}, {"member": "Al(NiPr2)3 (Z = NiPr2, diisopropylamido)", "ωB97M-V": 38.5, "PBE0-D3(BJ)": 42.8, "r²SCAN-D4": 33.2, "ωB97M(2)": 37.4}], "agreement": {"margin": 4.0, "all methods": {"on_each_member's_sign": {"agree": 4, "disagree": 0}, "on_each_pair's_order": {"agree": 3, "disagree": 0, "too_close_to_tell": 3}}, "PBE0-D3(BJ) against ωB97M-V": {"on_each_member's_sign": {"agree": 4, "disagree": 0}, "on_each_pair's_order": {"agree": 3, "disagree": 0, "too_close_to_tell": 3}, "mean_difference": 7.38, "mean_absolute_difference_as_percent_of_the_mean_size": 13.5, "mean_absolute_difference_in_changes_between_members_as_percent_of_their_mean_size": 19.9}, "r²SCAN-D4 against ωB97M-V": {"on_each_member's_sign": {"agree": 4, "disagree": 0}, "on_each_pair's_order": {"agree": 3, "disagree": 0, "too_close_to_tell": 3}, "mean_difference": -1.95, "mean_absolute_difference_as_percent_of_the_mean_size": 3.6, "mean_absolute_difference_in_changes_between_members_as_percent_of_their_mean_size": 22.7}, "ωB97M(2) against ωB97M-V": {"on_each_member's_sign": {"agree": 4, "disagree": 0}, "on_each_pair's_order": {"agree": 3, "disagree": 0, "too_close_to_tell": 3}, "mean_difference": 1.03, "mean_absolute_difference_as_percent_of_the_mean_size": 2.9, "mean_absolute_difference_in_changes_between_members_as_percent_of_their_mean_size": 13.6}, "CCSD(T) against ωB97M-V": {"on_each_member's_sign": {"agree": 3, "disagree": 0}, "on_each_pair's_order": {"agree": 0, "disagree": 0, "too_close_to_tell": 3}, "mean_difference": -1.87, "mean_absolute_difference_as_percent_of_the_mean_size": 3.1, "mean_absolute_difference_in_changes_between_members_as_percent_of_their_mean_size": null}}}, {"quantity": "the saddle point's enthalpy over the separate reactants at 298 K, in kJ/mol", "methods_and_checks": ["Single points, in Gaussian bases, on PBE0-D3(BJ) structures, with shared vibrational and spin–orbit terms. CCSD(T) is in a triple-zeta basis, with MP2's correction to quadruple zeta. A member may never have been made. The check that follows covers only the members that are marked as within it. A check on 9 measured activation energies (of β-hydride elimination from alkyls of B, Al and Ga, and of the decay of SiH4, Si2H6 and GeH4) missed its marks, as only 5 gave a saddle in PBE0. With ωB97M-V added for such saddles, 9 of the same cases give one, and ωB97M-V is off by a mean of 10 kJ/mol (6.3%), and most on Si2H6, whose saddle lies under its products. Its changes between like molecules are 83% off, and too few are clear for a verdict."], "members": [{"member": "AlH2(NiPr2) (Z = H)", "ωB97M-V": 290.2, "PBE0-D3(BJ)": 280.3, "r²SCAN-D4": 277.9, "ωB97M(2)": 294.8, "CCSD(T)": 294.6}, {"member": "AlMe2(NiPr2) (Z = Me)", "ωB97M-V": 276.7, "PBE0-D3(BJ)": 267.8, "r²SCAN-D4": 265.4, "ωB97M(2)": 281.2, "CCSD(T)": 281.9}, {"member": "AlCl2(NiPr2) (Z = Cl)", "ωB97M-V": 290.2, "PBE0-D3(BJ)": 280.3, "r²SCAN-D4": 277.2, "ωB97M(2)": 294.5, "CCSD(T)": 295.1}, {"member": "Al(NiPr2)3 (Z = NiPr2, diisopropylamido)", "ωB97M-V": 269.0, "PBE0-D3(BJ)": 262.3, "r²SCAN-D4": 259.5, "ωB97M(2)": 271.2}], "agreement": {"margin": 4.0, "all methods": {"on_each_member's_sign": {"agree": 4, "disagree": 0}, "on_each_pair's_order": {"agree": 5, "disagree": 0, "too_close_to_tell": 1}}, "PBE0-D3(BJ) against ωB97M-V": {"on_each_member's_sign": {"agree": 4, "disagree": 0}, "on_each_pair's_order": {"agree": 5, "disagree": 0, "too_close_to_tell": 1}, "mean_difference": -8.85, "mean_absolute_difference_as_percent_of_the_mean_size": 3.1, "mean_absolute_difference_in_changes_between_members_as_percent_of_their_mean_size": 13.7}, "r²SCAN-D4 against ωB97M-V": {"on_each_member's_sign": {"agree": 4, "disagree": 0}, "on_each_pair's_order": {"agree": 5, "disagree": 0, "too_close_to_tell": 1}, "mean_difference": -11.5, "mean_absolute_difference_as_percent_of_the_mean_size": 4.1, "mean_absolute_difference_in_changes_between_members_as_percent_of_their_mean_size": 14.9}, "ωB97M(2) against ωB97M-V": {"on_each_member's_sign": {"agree": 4, "disagree": 0}, "on_each_pair's_order": {"agree": 5, "disagree": 0, "too_close_to_tell": 1}, "mean_difference": 3.9, "mean_absolute_difference_as_percent_of_the_mean_size": 1.4, "mean_absolute_difference_in_changes_between_members_as_percent_of_their_mean_size": 9.6}, "CCSD(T) against ωB97M-V": {"on_each_member's_sign": {"agree": 3, "disagree": 0}, "on_each_pair's_order": {"agree": 2, "disagree": 0, "too_close_to_tell": 1}, "mean_difference": 4.83, "mean_absolute_difference_as_percent_of_the_mean_size": 1.7, "mean_absolute_difference_in_changes_between_members_as_percent_of_their_mean_size": 5.9}}}]}